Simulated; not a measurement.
{"formula": "Rb2ThBr2Cl4", "space_group": "I4/mmm", "property": "band gap", "method": {"name": "HSE06, without phonons or spin–orbit coupling, but for the values that name the coupling", "program": "dft"}, "notes": ["The change that spin–orbit coupling makes to the gap is from HSE06 made self-consistent with it."], "structure": {"cell": {"a": 7.426, "c": 10.864}, "sites": [["Rb", "4d", 0, 0.5, 0.25], ["Th", "2a", 0, 0, 0], ["Br", "4e", 0, 0, 0.2615], ["Cl", "8h", 0.2536, 0.2536, 0]], "relaxed_in": "r²SCAN+rVV10", "starting_structure": "a calculated one from the Alexandria database"}, "values": {"band_gap_eV": 5.77, "gap_type": "direct", "valence_top_at": "Γ", "conduction_bottom_at": "Γ", "least_direct_gap_eV": 5.77, "band_gap_with_spin_orbit_eV": 5.6, "least_direct_gap_with_spin_orbit_eV": 5.6}, "ground_state": {"method": "r²SCAN+rVV10", "program": "dft", "energy_above_hull_meV_per_atom": 55, "band_gap_eV": 4.84, "band_gap_with_spin_orbit_eV": 4.73, "magnetic_order": "none"}, "notes_on_the_results": {"on_the_method": {"known_error": "In our tests on ten ionic halides to which it gave 4 to 6 eV, HSE06 was 1.1 to 2.6 eV narrower than the measured band gap."}}, "run_times": {"this_property": ["HSE06 single point with band energies (9 atoms, 16 k-points, bands at 2 k-points): 12 s on 16 vCPUs (Intel Xeon).", "HSE06 single point (9 atoms, 16 k-points): 9 s on 16 vCPUs (Intel Xeon).", "HSE06+SOC single point (9 atoms, 16 k-points): 44 s on 16 vCPUs (Intel Xeon).", "Together these used 17 vCPU-minutes."]}}